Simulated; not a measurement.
{"formula": "Ba2MnF6", "space_group": "P-3m1", "property": "electric field gradients and quadrupole couplings", "method": {"name": "r²SCAN+U (U = 1.7 eV on Mn)", "program": "dft", "known_error": "In our tests on 74 crystals, none a known magnet or with a U, 83 quadrupole couplings lay typically 10% from the measured ones, but small ones can be far off, and in four salts with nearly degenerate d orbitals Fe's Mössbauer splittings were mostly 1.6 to 3 times too large."}, "notes": ["The gradients are for atoms at rest. Vzz is the tensor's principal value of largest size. A coupling is the size of eQVzz/h, for the isotope's tabulated quadrupole moment Q (Stone, IAEA, INDC(NDS)-0833, 2021).", "The gradients are those of the magnetic state, whose order, uneven filling of the orbitals or slight distortion can give a site a gradient or an asymmetry that the structure's symmetry forbids. Where it makes a site's atoms differ, the largest is given. An NQR line leaves out the hyperfine field of that order, which would split it.", "The remaining notes are on the crystal's structure and ground state.", "In our tests on five chlorides and bromides, the gap in r²SCAN with a U was up to 1.5 eV too narrow. We have tested no fluoride, whose gap may be several eV too narrow.", "r²SCAN+U can choose the wrong magnetic order, or give one to a crystal that really has none."], "caution": "Some of these results are doubtful; see the notes after them.", "structure": {"cell": {"a": 5.949, "c": 4.426}, "sites": [["Ba", "2d", "1/3", "2/3", 0.2677], ["Mn", "1a", 0, 0, 0], ["F", "6i", 0.1768, 0.8232, 0.7619]], "relaxed_in": "r²SCAN+U (U = 1.7 eV on Mn)", "starting_structure": "a calculated one from the Alexandria database"}, "values": {"sites": {"Ba": {"Vzz_1e21_V_per_m2": -12.2, "asymmetry": 0.0, "isotope": "137Ba", "quadrupole_coupling_size_MHz": 69.7, "highest_NQR_line_MHz": 34.9}, "Mn": {"Vzz_1e21_V_per_m2": 2.84, "asymmetry": 0.0, "Vzz_axis": "along c", "isotope": "55Mn", "quadrupole_coupling_size_MHz": 22.6, "highest_NQR_line_MHz": 6.79}, "F": {"Vzz_1e21_V_per_m2": 2.54, "asymmetry": 0.87}}}, "ground_state": {"method": "r²SCAN+U", "program": "dft", "energy_above_hull_meV_per_atom": 12, "magnetic_order": "antiferromagnetic", "kind_of_order_is_decided_in_this_method": false}, "notes_on_the_results": {"notes": ["By Löwdin's projections, Mn's d orbitals hold 5.21 electrons, and dxy + dx²−y² − (dxz + dyz)/2 − dz² is +0.02, with z along the axis of Vzz. These counts move charge from anions to cations, so they compare only between sites with like neighbours, and to about 0.03 electron. A positive imbalance makes Vzz more positive, but uneven p orbitals, which aren't counted, often outweigh it.", "Where the asymmetry is near 1, Vzz's sign and axis say little.", "The remaining notes are on the crystal's structure and ground state.", "The magnetic order is undecided, since the lowest states are too close to rank with confidence.", "The gap depends on the order: in r²SCAN+U and on the same k-points, another state, with a net moment of 5.0 μB per formula unit, has a gap that is 0.17 eV narrower."]}, "run_times": {"this_property": ["r²SCAN+U single point with electric field gradients (18 atoms, 240 k-points, spin-polarised): 35 s on 16 vCPUs (AMD EPYC).", "r²SCAN+U single point (18 atoms, 240 k-points, spin-polarised): 47 s on 16 vCPUs (AMD EPYC).", "Together these used 22 vCPU-minutes."]}}